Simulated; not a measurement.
{"material": "amorphous Sc₂O₃ on monolayer WS₂", "family": "amorphous insulators on monolayer channels", "design": {"channel": "WS2", "host": "Sc", "guest": null, "share": 0.3, "nitrogen": 0}, "what": "one periodic stack of amorphous Sc₂O₃ and monolayer WS₂, with two interfaces", "formula": "Sc46W12H8O73S24", "method": "A stack is periodic, with one perfect trigonal prismatic sheet of 12 formula units between the two faces of a film of the insulator. The film was melted and quenched alone by the learned potential PET-MAD, with every mass set to 25 u, and four hydrogens on each face, which extra anions balance (two H₂O in an oxide). Restraints kept it within 21 Å, the anions apart, and each hydrogen on an anion near its face. That potential, with D3's dispersion, laid the sheet on the film and set the stack's height. Then r²SCAN+rVV10 relaxed its atoms for up to about eight steps at Γ, and r²SCAN at one other k-point lined up the sheet and the film's middle by the potentials at their atoms. The insulator's edges are medians over 6 cells of the glass alone, which PET-MAD quenched and r²SCAN relaxed. They are from PBE0 with 1/ε∞ of exact exchange, in one snapshot of PET-MAD's zero-point and 300 K vibrations. The sheet is cut from the 2H crystal, as r²SCAN+rVV10 relaxes that. Its edges are the free sheet's in HSE06, each moved as spin–orbit coupling moves r²SCAN's. The code is our DFT code, but for the crystal, the spin–orbit shifts and the glass's ε∞, which are VASP's.", "check_against_measurements": {"summary": "This method failed its check, against 20 barriers for holes by photoemission on MoS₂ and WS₂ of one or more layers. A change of insulator was 1.31 eV off (root mean square), where 0.5 was allowed and predicting no change gives 1.28. The values were 1.0 eV off, and the worst, one each of TiO₂ and ZnO, 2.5 eV. Three changes of channel on silica were 0.95 eV off, against 0.57. Six conduction edges by internal photoemission were from 0.4 eV too low to 1.4 eV too high. These figures are from before hydrogen was tethered to the anions in the melt. The channel's gap, which the barrier for electrons subtracts, is unchecked, as are the density, the permittivity and the bonds.", "properties": {}}, "caveats": ["The barriers rest on the dipoles of the film's faces, which the potential and the assumed amount of hydrogen set, and the standard errors leave that out. The potential feels no long-range field, and nothing keeps a film unpolarised. So a stack's barriers are for the film's middle, between faces whose own can differ by 2 eV. An insulator that is grown on a sheet may meet it quite differently, and its screening of the sheet's gap isn't included.", "A stack has a gap if r²SCAN gives it over 0.3 eV at its one k-point. The others are averaged in, and the mean is unsound if they are the majority.", "By our own rule, a cell is partly crystallised if its cations' strongest Bragg peak is over half a perfect crystal's. Glassy ones have 0.15 to 0.4 of it, and some lie between.", "The hybrid's gaps of these glasses can miss those of real films by about 2 eV either way. Silica's is 9.9 eV against a measured 8.9 (Afanas'ev and Stesmans, 2000).", "The quick quench leaves defects in some films, such as molecules of water, or silicon with under four anions."], "this_stack": {"electron_barrier_ev": 1.983, "hole_barrier_ev": 1.704, "r2scan_gap_at_one_k_point_ev": 2.381}, "mean_of_all_stacks": {"electron_barrier_ev": 2.327, "hole_barrier_ev": 1.36, "percent_with_a_gap": 100.0}, "partly_crystallised": false, "strongest_bragg_peak_of_the_cations": 0.398, "closest_pair_across_without_hydrogen": {"atoms": "S–O", "angstrom": 2.96}, "hydrogens_on_no_anion": 0, "oxygens_with_two_or_more_hydrogens": 0, "quench_ps": 13.8, "structure_from_learned_potential": {"lattice_angstrom": [[10.97, 0.0, 0.0], [-5.485, 9.5, 0.0], [0.0, 0.0, 22.064]], "sites_fractional": [["W", 0.1577, 0.6374, 0.0659], ["S", 0.8231, 0.3043, 0.9946], ["S", 0.8229, 0.3033, 0.136], ["W", 0.3235, 0.9705, 0.0648], ["S", 0.9898, 0.6347, 0.9964], ["S", 0.9902, 0.6373, 0.1364], ["W", 0.1563, 0.1353, 0.0635], ["S", 0.8232, 0.8021, 0.9949], ["S", 0.8234, 0.8038, 0.1361], ["W", 0.3231, 0.4713, 0.0643], ["S", 0.9887, 0.1363, 0.9934], ["S", 0.9905, 0.1351, 0.1337], ["W", 0.4905, 0.8043, 0.065], ["S", 0.1564, 0.4712, 0.9941], ["S", 0.1565, 0.4699, 0.1358], ["W", 0.49, 0.3033, 0.0649], ["S", 0.1561, 0.9683, 0.9938], ["S", 0.1569, 0.9705, 0.1358], ["W", 0.6561, 0.6369, 0.0657], ["S", 0.3242, 0.3045, 0.9934], ["S", 0.3206, 0.3022, 0.1334], ["W", 0.8221, 0.969, 0.0644], ["S", 0.4911, 0.6378, 0.994], ["S", 0.4887, 0.6367, 0.136], ["W", 0.6564, 0.1363, 0.0651], ["S", 0.3229, 0.8029, 0.9943], ["S", 0.3242, 0.805, 0.136], ["W", 0.8223, 0.4695, 0.0663], ["S", 0.4905, 0.1375, 0.9938], ["S", 0.4899, 0.1375, 0.1359], ["W", 0.9904, 0.8037, 0.0657], ["S", 0.6572, 0.4711, 0.9956], ["S", 0.6556, 0.4699, 0.1366], ["W", 0.9899, 0.3037, 0.0646], ["S", 0.6565, 0.9699, 0.9936], ["S", 0.6573, 0.9706, 0.136], ["O", 0.7681, 0.8805, 0.2785], ["O", 0.251, 0.4826, 0.2871], ["O", 0.3856, 0.0259, 0.3742], ["O", 0.6287, 0.2054, 0.282], ["O", 0.4569, 0.4209, 0.2534], ["Sc", 0.1041, 0.794, 0.8048], ["Sc", 0.6349, 0.8418, 0.803], ["Sc", 0.4064, 0.0187, 0.7746], ["Sc", 0.2434, 0.4141, 0.7814], ["Sc", 0.717, 0.3992, 0.7866], ["Sc", 0.1416, 0.2946, 0.4403], ["O", 0.6804, 0.7474, 0.6376], ["Sc", 0.5096, 0.5842, 0.7012], ["O", 0.5245, 0.9177, 0.7407], ["Sc", 0.4539, 0.6849, 0.4394], ["O", 0.0648, 0.0505, 0.69], ["O", 0.8051, 0.1615, 0.356], ["Sc", 0.1511, 0.2549, 0.6497], ["O", 0.5535, 0.1965, 0.8194], ["O", 0.4219, 0.6181, 0.7822], ["O", 0.3691, 0.0666, 0.6888], ["Sc", 0.8305, 0.2675, 0.4425], ["O", 0.3062, 0.2159, 0.6034], ["O", 0.6647, 0.7244, 0.4428], ["O", 0.8834, 0.4959, 0.6237], ["O", 0.9545, 0.2432, 0.255], ["O", 0.1472, 0.5208, 0.756], ["Sc", 0.9893, 0.8365, 0.4236], ["Sc", 0.0068, 0.7178, 0.5667], ["O", 0.683, 0.5019, 0.8569], ["Sc", 0.5597, 0.9827, 0.512], ["O", 0.862, 0.657, 0.3794], ["Sc", 0.8369, 0.3299, 0.2891], ["O", 0.2182, 0.0088, 0.7866], ["Sc", 0.989, 0.5272, 0.7147], ["O", 0.9037, 0.5887, 0.7792], ["O", 0.0736, 0.2509, 0.7425], ["O", 0.3155, 0.4808, 0.4216], ["Sc", 0.0637, 0.5662, 0.4352], ["O", 0.5724, 0.2434, 0.6109], ["Sc", 0.5035, 0.2847, 0.2943], ["O", 0.177, 0.7144, 0.2649], ["O", 0.8551, 0.503, 0.2572], ["O", 0.6889, 0.7266, 0.7502], ["Sc", 0.2893, 0.924, 0.2812], ["O", 0.104, 0.1959, 0.3561], ["Sc", 0.3959, 0.4074, 0.5484], ["Sc", 0.9101, 0.081, 0.318], ["O", 0.267, 0.2485, 0.4888], ["O", 0.4092, 0.6846, 0.6644], ["O", 0.5369, 0.4789, 0.6198], ["Sc", 0.7071, 0.4707, 0.4197], ["O", 0.1054, 0.8722, 0.3326], ["Sc", 0.7545, 0.5832, 0.648], ["O", 0.9576, 0.4621, 0.3616], ["O", 0.3824, 0.2714, 0.3694], ["O", 0.4763, 0.6215, 0.5296], ["O", 0.8531, 0.4569, 0.4773], ["O", 0.4972, 0.6768, 0.3452], ["O", 0.962, 0.8554, 0.7699], ["O", 0.7847, 0.0252, 0.6573], ["O", 0.9902, 0.7836, 0.8793], ["Sc", 0.5803, 0.0562, 0.3496], ["Sc", 0.3949, 0.4596, 0.3405], ["Sc", 0.8741, 0.1829, 0.7215], ["O", 0.883, 0.9218, 0.3781], ["O", 0.6391, 0.26, 0.4073], ["Sc", 0.3255, 0.6896, 0.3076], ["O", 0.9265, 0.8796, 0.5049], ["Sc", 0.8569, 0.1156, 0.5735], ["Sc", 0.3412, 0.6734, 0.576], ["O", 0.1446, 0.6413, 0.579], ["Sc", 0.4619, 0.2959, 0.6702], ["O", 0.7031, 0.9234, 0.5392], ["O", 0.8352, 0.0106, 0.774], ["O", 0.4571, 0.8976, 0.2911], ["Sc", 0.5808, 0.884, 0.6572], ["O", 0.1841, 0.0119, 0.4411], ["O", 0.3397, 0.3773, 0.7103], ["Sc", 0.428, 0.2029, 0.4459], ["O", 0.6084, 0.9541, 0.4266], ["Sc", 0.2064, 0.0868, 0.3498], ["O", 0.7413, 0.1987, 0.5286], ["Sc", 0.0438, 0.4365, 0.5736], ["Sc", 0.2848, 0.8791, 0.4424], ["Sc", 0.1355, 0.055, 0.5323], ["O", 0.1914, 0.2515, 0.8433], ["Sc", 0.8041, 0.711, 0.8285], ["Sc", 0.7128, 0.3773, 0.5517], ["Sc", 0.3174, 0.7145, 0.7466], ["O", 0.6304, 0.4483, 0.7196], ["O", 0.0597, 0.4101, 0.4812], ["O", 0.3795, 0.7864, 0.4944], ["Sc", 0.9911, 0.6445, 0.3086], ["O", 0.1749, 0.9242, 0.5877], ["O", 0.3047, 0.8295, 0.817], ["O", 0.7052, 0.7918, 0.8699], ["O", 0.3137, 0.1159, 0.2695], ["O", 0.9689, 0.2892, 0.6378], ["O", 0.251, 0.7049, 0.3899], ["O", 0.0826, 0.7427, 0.4741], ["O", 0.9265, 0.1489, 0.4674], ["O", 0.7827, 0.6063, 0.5551], ["O", 0.5601, 0.3852, 0.4929], ["O", 0.4174, 0.0523, 0.5031], ["O", 0.2336, 0.4441, 0.5867], ["O", 0.1523, 0.7501, 0.7147], ["Sc", 0.6914, 0.7241, 0.5421], ["Sc", 0.1422, 0.9203, 0.6826], ["Sc", 0.0652, 0.0729, 0.784], ["O", 0.4685, 0.9187, 0.5984], ["O", 0.8285, 0.3272, 0.745], ["Sc", 0.8512, 0.8818, 0.6961], ["Sc", 0.3955, 0.0574, 0.5974], ["O", 0.9379, 0.7708, 0.6499], ["O", 0.6052, 0.5009, 0.3487], ["O", 0.0396, 0.1329, 0.5769], ["Sc", 0.7045, 0.7187, 0.3493], ["Sc", 0.7918, 0.9487, 0.4512], ["H", 0.9791, 0.2424, 0.2131], ["H", 0.7117, 0.8667, 0.2429], ["H", 0.3832, 0.3872, 0.2236], ["H", 0.157, 0.4086, 0.2771], ["H", 0.6081, 0.4812, 0.8844], ["H", 0.5291, 0.2, 0.8611], ["H", 0.234, 0.2473, 0.8808], ["H", 0.9913, 0.7437, 0.9181]]}, "structure_after_r2scan": {"lattice_angstrom": [[10.97, 0.0, 0.0], [-5.485, 9.5, 0.0], [0.0, 0.0, 22.064]], "sites_fractional": [["W", 0.1465, 0.5806, 0.0627], ["S", 0.8114, 0.2466, 0.9922], ["S", 0.8114, 0.2469, 0.1341], ["W", 0.3127, 0.9133, 0.0639], ["S", 0.9783, 0.5795, 0.9927], ["S", 0.9808, 0.5799, 0.1344], ["W", 0.145, 0.0795, 0.0635], ["S", 0.8119, 0.7459, 0.9934], ["S", 0.812, 0.7465, 0.1354], ["W", 0.313, 0.414, 0.0625], ["S", 0.9783, 0.0789, 0.9919], ["S", 0.9785, 0.0795, 0.1344], ["W", 0.4795, 0.7472, 0.0622], ["S", 0.1455, 0.4131, 0.9915], ["S", 0.1469, 0.4143, 0.1334], ["W", 0.4787, 0.2462, 0.0641], ["S", 0.1466, 0.9136, 0.9933], ["S", 0.146, 0.9137, 0.1354], ["W", 0.6454, 0.5798, 0.064], ["S", 0.3125, 0.2458, 0.9921], ["S", 0.3109, 0.2467, 0.1337], ["W", 0.8117, 0.9128, 0.0634], ["S", 0.4805, 0.5803, 0.9913], ["S", 0.4786, 0.5816, 0.1338], ["W", 0.645, 0.0797, 0.0636], ["S", 0.3125, 0.7479, 0.9915], ["S", 0.3135, 0.7457, 0.134], ["W", 0.8121, 0.4136, 0.0638], ["S", 0.4786, 0.0799, 0.9925], ["S", 0.4788, 0.0796, 0.1354], ["W", 0.9792, 0.7466, 0.0642], ["S", 0.6447, 0.4122, 0.9933], ["S", 0.6456, 0.4131, 0.1355], ["W", 0.9786, 0.2464, 0.0629], ["S", 0.6466, 0.9149, 0.9919], ["S", 0.6446, 0.9125, 0.1344], ["O", 0.7611, 0.8998, 0.2807], ["O", 0.25, 0.4959, 0.2883], ["O", 0.3896, 0.0399, 0.3755], ["O", 0.632, 0.2196, 0.2821], ["O", 0.4458, 0.4226, 0.2523], ["Sc", 0.1054, 0.8089, 0.8046], ["Sc", 0.6481, 0.8723, 0.8046], ["Sc", 0.4097, 0.0341, 0.7754], ["Sc", 0.2461, 0.4306, 0.7821], ["Sc", 0.7219, 0.4189, 0.7858], ["Sc", 0.1445, 0.3101, 0.4413], ["O", 0.6868, 0.7634, 0.6386], ["Sc", 0.5137, 0.6, 0.7036], ["O", 0.5287, 0.9345, 0.7424], ["Sc", 0.4566, 0.6987, 0.44], ["O", 0.0685, 0.0659, 0.6907], ["O", 0.8107, 0.1815, 0.3558], ["Sc", 0.1554, 0.2724, 0.6502], ["O", 0.556, 0.2165, 0.8184], ["O", 0.4223, 0.63, 0.7825], ["O", 0.3755, 0.084, 0.6891], ["Sc", 0.8317, 0.283, 0.4428], ["O", 0.3096, 0.232, 0.6043], ["O", 0.6678, 0.7403, 0.4427], ["O", 0.8876, 0.5141, 0.6228], ["O", 0.9616, 0.26, 0.2549], ["O", 0.1497, 0.537, 0.7553], ["Sc", 0.9932, 0.8525, 0.4234], ["Sc", 0.0119, 0.7332, 0.5682], ["O", 0.6836, 0.5178, 0.8572], ["Sc", 0.566, 0.0006, 0.5122], ["O", 0.8628, 0.673, 0.3793], ["Sc", 0.8404, 0.3455, 0.289], ["O", 0.2207, 0.0239, 0.7855], ["Sc", 0.9934, 0.5455, 0.7127], ["O", 0.9049, 0.6068, 0.7762], ["O", 0.0782, 0.2685, 0.742], ["O", 0.3193, 0.4953, 0.4225], ["Sc", 0.0645, 0.5828, 0.4342], ["O", 0.5759, 0.2618, 0.6105], ["Sc", 0.5092, 0.3015, 0.2956], ["O", 0.1789, 0.7312, 0.2653], ["O", 0.8535, 0.5166, 0.2567], ["O", 0.6921, 0.7502, 0.752], ["Sc", 0.293, 0.939, 0.2858], ["O", 0.1075, 0.2133, 0.3572], ["Sc", 0.4012, 0.4244, 0.5486], ["Sc", 0.9132, 0.0984, 0.3183], ["O", 0.2708, 0.264, 0.4896], ["O", 0.4147, 0.7017, 0.6657], ["O", 0.5415, 0.4953, 0.6195], ["Sc", 0.7081, 0.4881, 0.4197], ["O", 0.1081, 0.8867, 0.3357], ["Sc", 0.7581, 0.601, 0.6482], ["O", 0.9616, 0.4816, 0.3597], ["O", 0.3854, 0.2863, 0.3702], ["O", 0.4811, 0.6389, 0.5305], ["O", 0.8543, 0.4736, 0.4757], ["O", 0.4981, 0.6905, 0.3456], ["O", 0.9636, 0.8747, 0.7747], ["O", 0.7901, 0.0414, 0.6584], ["O", 0.9862, 0.7711, 0.881], ["Sc", 0.5844, 0.0706, 0.3498], ["Sc", 0.3963, 0.473, 0.3404], ["Sc", 0.8791, 0.2029, 0.7214], ["O", 0.8881, 0.9396, 0.3779], ["O", 0.6409, 0.2777, 0.4063], ["Sc", 0.3262, 0.7031, 0.3081], ["O", 0.9299, 0.8992, 0.5044], ["Sc", 0.8605, 0.1326, 0.5746], ["Sc", 0.348, 0.6926, 0.5771], ["O", 0.1497, 0.6572, 0.5804], ["Sc", 0.4644, 0.3126, 0.6706], ["O", 0.7079, 0.9403, 0.54], ["O", 0.8418, 0.0334, 0.7756], ["O", 0.4606, 0.9108, 0.2923], ["Sc", 0.5851, 0.8999, 0.659], ["O", 0.1885, 0.0283, 0.4417], ["O", 0.3424, 0.3934, 0.7104], ["Sc", 0.432, 0.219, 0.4467], ["O", 0.6182, 0.9766, 0.4274], ["Sc", 0.2086, 0.1032, 0.3507], ["O", 0.7451, 0.2165, 0.5291], ["Sc", 0.052, 0.4528, 0.5727], ["Sc", 0.2875, 0.8946, 0.444], ["Sc", 0.139, 0.0713, 0.5329], ["O", 0.1958, 0.2669, 0.8438], ["Sc", 0.8049, 0.7273, 0.8295], ["Sc", 0.7178, 0.396, 0.552], ["Sc", 0.3213, 0.73, 0.7481], ["O", 0.6323, 0.4693, 0.7201], ["O", 0.0615, 0.4275, 0.4802], ["O", 0.3851, 0.8036, 0.4947], ["Sc", 0.9911, 0.6603, 0.3078], ["O", 0.18, 0.9411, 0.5881], ["O", 0.3063, 0.8451, 0.8178], ["O", 0.7124, 0.8134, 0.8716], ["O", 0.3179, 0.1288, 0.2711], ["O", 0.9735, 0.3073, 0.638], ["O", 0.2539, 0.7221, 0.3903], ["O", 0.0845, 0.758, 0.4751], ["O", 0.9304, 0.1665, 0.4685], ["O", 0.7891, 0.626, 0.5552], ["O", 0.564, 0.4038, 0.4932], ["O", 0.4223, 0.0687, 0.5038], ["O", 0.2386, 0.4603, 0.5866], ["O", 0.1575, 0.7681, 0.7154], ["Sc", 0.6955, 0.7416, 0.5426], ["Sc", 0.1501, 0.9396, 0.6828], ["Sc", 0.0701, 0.0918, 0.7845], ["O", 0.4752, 0.9352, 0.599], ["O", 0.8314, 0.347, 0.743], ["Sc", 0.8563, 0.8984, 0.6969], ["Sc", 0.4016, 0.0743, 0.5977], ["O", 0.9435, 0.7877, 0.6521], ["O", 0.6066, 0.5161, 0.3462], ["O", 0.0437, 0.1511, 0.5771], ["Sc", 0.7058, 0.7362, 0.3493], ["Sc", 0.7992, 0.966, 0.4522], ["H", 0.0053, 0.2757, 0.2157], ["H", 0.6937, 0.8887, 0.2499], ["H", 0.364, 0.3774, 0.2267], ["H", 0.1545, 0.4199, 0.2825], ["H", 0.6041, 0.4972, 0.8823], ["H", 0.5282, 0.2286, 0.8584], ["H", 0.2419, 0.2609, 0.8798], ["H", 0.9741, 0.6998, 0.9098]]}, "definitions": "The barrier for holes is the channel's valence edge less the insulator's, and that for electrons is the insulator's conduction edge less the channel's. By our own rule, the glass's valence edge passes over one filled level for every 20 anions, which in oxides usually puts it 0.2 to 0.7 eV under the highest, and with nitrogen can put it further. Its conduction edge passes over up to as many empty levels that are spread over fewer than ten atoms.", "run_times": ["r²SCAN and HSE06 on the channel in our DFT code, 2 runs (3 to 12 atoms): 22 to 28 s each on 16 vCPUs (AMD EPYC, Intel Xeon).", "melt, quench and vibrations of the glass with PET-MAD, 6 runs (105 atoms): 959 to 2,937 s each on 4 vCPUs (AMD EPYC, Intel Xeon).", "r²SCAN relaxation of the glass in our DFT code, 6 runs (105 atoms): 75 to 466 s each on 16 vCPUs (AMD EPYC, Intel Xeon).", "levels of the glass in our DFT code, once with HSE06 and twice with dielectric-dependent PBE0, 6 runs (105 atoms): 253 to 497 s each on 16 vCPUs (AMD EPYC).", "melt and quench of the film with PET-MAD, 16 runs (127 atoms): 1,315 to 2,535 s each on 4 vCPUs (AMD EPYC, Intel Xeon).", "relaxation of the sheet on the film with PET-MAD and D3, 16 runs (163 atoms): 338 to 581 s each on 4 vCPUs (AMD EPYC).", "r²SCAN+rVV10 relaxation of the stack in our DFT code, 16 runs (163 atoms): 59 to 122 s each on 16 vCPUs (AMD EPYC, Intel Xeon)."]}